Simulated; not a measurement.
{"formula": "Ba2Co2P2N", "space_group": "C2/m", "property": "magnetic ordering temperature, exchange couplings and magnons", "method": {"name": "r²SCAN linear response, with a classical Monte Carlo", "program": "The DFT code and UppASD 6.0.2"}, "notes": ["The spins are turned slightly, with all the electrons free to relax, and the energy is mapped on E = −Σ J e·e over pairs of unit vectors, so a positive J favours parallel spins.", "The model leaves out anisotropy, which can hold a collinear order against a small gain.", "The Curie–Weiss temperature is much rougher than an ordering temperature, and can have the wrong sign where couplings compete.", "A coupling's neighbours are the number of such pairs that an atom of its first site has, on average.", "The remaining notes are on the crystal's structure and ground state.", "r²SCAN can give a metal moments that are too large, or that the real one lacks, and can choose the wrong order.", "r²SCAN puts the magnetic metals Cr, Fe and Co too low in energy beside many of their compounds, so this crystal's energy above the hull may be too high."], "caution": "Some of these results are doubtful; see the notes after them.", "structure": {"cell": {"a": 11.171, "b": 3.903, "c": 7.383, "beta": 122.45}, "sites": [["Ba", "4i", 0.4429, 0, 0.6838], ["Co", "4i", 0.1769, 0, 0.055], ["P", "4i", 0.2048, 0, 0.7778], ["N", "2a", 0, 0, 0]], "relaxed_in": "r²SCAN", "starting_structure": "a calculated one from the Alexandria database"}, "values": {"neel_temperature_K": null, "mean_field_temperature_K": null, "curie_weiss_temperature_K": -771, "model_keeps_the_order": false, "magnon_bandwidth_meV": null, "mean_spins_with_what_they_induce_μB": {"Co": 1.2}, "chief_couplings": [{"pair": "Co–Co", "distance_Å": 2.93, "neighbours": 2, "spins": "parallel", "J_meV": 10.9}, {"pair": "Co–Co", "distance_Å": 3.58, "neighbours": 1, "spins": "opposed", "J_meV": -138.7}, {"pair": "Co–Co", "distance_Å": 3.9, "neighbours": 2, "spins": "parallel", "J_meV": -17.3}, {"pair": "Co–Co", "distance_Å": 5.3, "neighbours": 2, "spins": "opposed", "J_meV": -17.7}, {"pair": "Co–Co", "distance_Å": 5.92, "neighbours": 4, "spins": "opposed", "J_meV": 5.3}, {"pair": "Co–Co", "distance_Å": 6.73, "neighbours": 4, "spins": "parallel", "J_meV": 0.6}, {"pair": "Co–Co", "distance_Å": 9.33, "neighbours": 2, "spins": "parallel", "J_meV": -6.3}]}, "ground_state": {"method": "r²SCAN", "program": "dft", "energy_above_hull_meV_per_atom": 109, "magnetic_order": "antiferromagnetic"}, "notes_on_the_results": {"notes": ["The state that began with all its spins parallel has moments of quite other sizes, and lies 37 meV per spin above this order in r²SCAN, which is far less than in the model. So its spins don't follow the model, and none of these values can be relied on.", "In this calculation it is a metal.", "All of one atom's couplings add up to: Co +133 meV. In such a sum each counts as positive where it favours this order. The model fades them out between 12 and 24 Å, and each sum is of the faded ones, though the chief couplings are given whole. In the model, parallel spins lie 166 meV per spin above this order, with the structure held.", "Cooled in UppASD, the model ends in a spiral or canted state, 16 meV per spin below this order. That gain is 19.0% of the cooled state's energy. In that state the Co–Co pairs at 2.93 Å that are parallel in this order have a mean cosine of −0.97, and the Co–Co pairs at 5.92 Å that are opposed in this order have a mean cosine of +0.97.", "In a classical Monte Carlo (UppASD) the cooled state orders at 137 K, against 636 K in mean field. Since that state isn't the collinear order that was calculated, neither of its temperatures is given as a value. Couplings from small turns may not hold so far from the calculated order, so they suggest only that turning some spins would lower it. Moments this small change their size as they turn, which the model leaves out, so the temperatures may be wrong by a factor of two or more.", "The response is on a k-mesh of 400 points, with a smearing of 0.1 eV.", "A metal's distant couplings converge slowly. In our test on 142 metals of up to 16 atoms, by the force theorem, a k-mesh 1.5 times as fine, with the couplings faded out by 36 Å, changed the mean-field temperature by a median 1%. It changed those stiffnesses and magnon speeds that we would give as values by a median 3%, and one in ten by over 14%, and it reversed the order's stability against small turns in 9 of the metals."]}, "run_times": {"this_property": ["r²SCAN single point (14 atoms, 81 k-points, spin-polarised, light settings): 6 s on 16 vCPUs (Intel Xeon).", "r²SCAN single point with exchange couplings (14 atoms, 400 k-points, spin-polarised): 12 min on 16 vCPUs (Intel Xeon).", "UppASD, classical Heisenberg Monte Carlo temperature scan with the model's ground state (4 spins and 1,672 couplings per cell, supercells of some thousands of spins): 24 min on 2 vCPUs (AMD EPYC).", "Together these used 4.0 vCPU-hours."]}}